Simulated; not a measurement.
{"formula": "Sc4Ru2PdZn", "space_group": "R-3m", "property": "Mössbauer parameters", "of": {"nucleus": "99Ru"}, "method": {"name": "r²SCAN", "program": "dft", "known_error": "In our tests its isomer shifts missed 11 measured ones by 0.06 mm/s on average, of a range of 1.9."}, "notes": ["The parameters are for atoms at rest. Velocities are for the γ ray of 89.4 keV. The coupling is eQVzz, for the excited level's tabulated quadrupole moment Q of +231 mb (Stone, IAEA, INDC(NDS)-0833, 2021).", "The isomer shift is against Ru metal, from the density at the nucleus by a straight line that is fitted to the measured shifts of 11 sites. Four of those are complex ions, which we calculated in salts of our own choice. We haven't compared this nucleus's calculated couplings with measured ones."], "structure": {"cell": {"a": 4.576, "c": 22.545}, "sites": [["Sc", "6c", 0, 0, 0.1242], ["Sc", "6c", 0, 0, 0.3747], ["Ru", "6c", 0, 0, 0.2491], ["Pd", "3a", 0, 0, 0], ["Zn", "3b", 0, 0, 0.5]], "relaxed_in": "r²SCAN", "starting_structure": "a calculated one from the Alexandria database"}, "values": {"sites": {"Ru": {"isomer_shift_mm_per_s": 0.06, "quadrupole_coupling_mm_per_s": -0.1, "Vzz_1e21_V_per_m2": -1.32, "asymmetry": 0, "Vzz_axis": "along c (towards a neighbouring Sc)"}}}, "ground_state": {"method": "r²SCAN", "program": "dft", "energy_above_hull_meV_per_atom": 40, "magnetic_order": "none"}, "notes_on_the_results": {"notes": ["By Löwdin's projections, Ru's d orbitals hold 7.66 electrons, and dxy + dx²−y² − (dxz + dyz)/2 − dz² is 0.00, with z along the axis of Vzz. These counts move charge from anions to cations, so they compare only between sites with like neighbours, and to about 0.03 electron. A positive imbalance makes Vzz more positive, but uneven p orbitals, which aren't counted, often outweigh it."]}, "run_times": {"this_property": ["r²SCAN single point with electric field gradients (8 atoms, 2,916 k-points): 18 s on 16 vCPUs (AMD EPYC).", "r²SCAN single point with electric field gradients (8 atoms, 1,372 k-points): 26 s on 4 vCPUs (AMD EPYC).", "r²SCAN single point (8 atoms, 864 k-points): 31 s on 4 vCPUs (AMD EPYC).", "Together these used 8.6 vCPU-minutes."]}}